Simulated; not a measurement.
{"material": "amorphous In₂₀As₈Te₇₂", "family": "infrared chalcogenide glasses", "design": {"base": "Te", "second": "As", "second_percent": 8, "third": "In", "third_percent": 20, "fourth": null, "fourth_percent": 0}, "nominal_atomic_percent": {"As": 8.0, "In": 20.0, "Te": 72.0}, "method": "One cell of this glass, which learned potentials quenched from the melt and DFT then relaxed. One cell's values scatter about the glass's. The melts were cooled under a load, which was chosen to bring six trial glasses near their measured densities. So fast a quench leaves more disorder than a real glass has, and the composition may really crystallise or unmix. VASP then calculated the cells in r²SCAN+rVV10 at one k-point, without spin. A learned potential proposes how the ions follow a strain or a field, and directions in which it slides are pinned. That can leave one cell's modulus a fifth too high. The moduli are Voigt's averages, an upper bound. Neighbours are counted within 0.4 Å of the sum of their covalent radii but not across four-membered rings, and their means are over the atoms. The mean bond length averages each kind of bond's median. The formation energy is from the elements' crystals and molecules, with no correction. The electrons' responses are plain r²SCAN's. The spectrum is of independent electrons on a finer mesh, with the empty bands raised by HSE06's shift. Tauc's line is fitted where α is 100,000 to 400,000 per cm. The index is at 1550 nm, from that spectrum alone. The index leaves out the defects' absorption, below the Tauc gap or under 0.25 eV in r²SCAN. A nearly gapless cell's index can be a fifth from the others'.", "check_against_measurements": {"summary": "Against measurements on chalcogenide films and glasses, this method's mean error, and its root-mean-square error in a change, were: density 3% low and 4% (32 cases, and 1 with no value); Young's modulus 14% low and 20% (32 cases); index 7% high and 11% (18 cases); dielectric constant κ 4% high and 24% (8 cases, and 2 with no value); Tauc gap 22% low and 29% (27 cases). Over amorphous materials of all sorts, they were 1% high and 2% for 50 bond lengths, and 1% high and 13% for 53 coordination numbers. Between like materials the Tauc gap did no better than predicting no change. There were too few cases to judge dielectric constant κ. No formation energy or thermal conductivity was compared.", "properties": {"density": {"bar": "met", "least_change_taken_as_resolved": "10%"}, "Young's modulus": {"bar": "missed, with an error in a change of 20%, against a bar of 13% and 44% for predicting no change", "least_change_taken_as_resolved": "22%"}, "refractive index": {"bar": "missed, with an error in a change of 11%, against a bar of 3.5% and 22% for predicting no change", "least_change_taken_as_resolved": "13%"}, "mean bond length": {"bar": "missed, with an error in a change of 2.7% among films, against a bar of 2% and 22% for predicting no change", "least_change_taken_as_resolved": "4%"}, "mean coordination number": {"bar": "missed, with an error in a change of 13% (15% among films), against a bar of 10% and 69% for predicting no change", "least_change_taken_as_resolved": "17%"}}, "failed": {"Tauc gap, between like materials": "an error in a change of 29%, against a bar of 9% and 24% for predicting no change"}}, "atoms_in_the_cell": {"As": 8, "In": 20, "Te": 72}, "density_g_per_cm3": 5.652, "youngs_modulus_gpa": 20.981, "mean_coordination": 2.8, "mean_bond_length_angstrom": 2.819, "formation_energy_ev_per_atom": -0.097, "bulk_modulus_gpa": 17.198, "shear_modulus_gpa": 8.09, "failures": [], "structure_from_the_learned_potential": {"cubic_cell_side_angstrom": 15.103, "positions_angstrom": {"As": [[11.063, 9.23, 10.521], [2.444, 5.473, 6.967], [11.803, 4.83, 4.445], [11.809, 11.979, 14.7], [3.302, 4.72, 1.284], [4.57, 10.482, 6.758], [0.769, 9.897, 0.826], [5.492, 1.99, 6.855]], "In": [[13.827, 14.951, 5.888], [0.974, 9.276, 7.123], [7.701, 9.375, 13.289], [9.222, 6.937, 5.849], [11.307, 12.219, 4.976], [12.516, 0.269, 1.756], [6.737, 12.477, 0.627], [12.55, 3.785, 0.2], [5.078, 12.251, 11.641], [14.56, 6.305, 9.354], [0.123, 3.288, 3.957], [3.802, 8.408, 13.504], [11.681, 3.393, 11.58], [2.814, 12.212, 3.721], [7.169, 2.342, 10.906], [5.276, 14.779, 3.812], [1.265, 12.007, 10.339], [6.86, 5.048, 14.161], [8.521, 6.013, 10.629], [2.545, 3.199, 9.803]], "Te": [[13.85, 3.545, 9.58], [1.864, 2.917, 7.066], [13.212, 12.412, 1.904], [8.794, 13.833, 2.055], [10.226, 11.283, 9.044], [2.589, 12.432, 12.924], [1.837, 14.083, 8.561], [6.6, 2.046, 4.352], [1.235, 8.245, 12.381], [2.53, 9.677, 9.418], [4.381, 5.6, 13.009], [2.367, 6.051, 9.6], [7.276, 13.435, 13.064], [14.843, 8.972, 3.091], [10.195, 11.241, 2.489], [14.006, 12.826, 13.507], [7.656, 7.841, 8.062], [7.115, 12.938, 4.927], [4.365, 13.713, 1.358], [2.202, 9.48, 4.565], [13.598, 12.228, 10.862], [8.93, 6.822, 13.304], [3.524, 2.093, 1.007], [13.699, 8.863, 10.389], [3.386, 9.434, 0.981], [6.804, 9.712, 0.765], [7.783, 0.733, 6.904], [13.784, 10.714, 7.685], [11.029, 15.013, 9.737], [14.142, 12.131, 5.266], [6.414, 4.482, 7.345], [5.735, 6.862, 3.987], [6.611, 11.144, 8.208], [1.071, 4.647, 15.036], [9.927, 3.226, 1.024], [9.933, 10.361, 6.505], [12.121, 9.296, 14.411], [9.423, 5.915, 2.076], [0.51, 2.995, 11.712], [10.665, 1.707, 3.41], [0.044, 6.624, 6.509], [10.273, 14.78, 14.965], [7.238, 2.309, 13.674], [5.473, 10.884, 4.201], [15.004, 0.541, 3.423], [12.473, 5.498, 13.149], [13.388, 3.497, 6.107], [4.018, 1.463, 13.373], [11.011, 14.905, 5.766], [8.245, 14.793, 9.683], [13.643, 5.127, 2.459], [2.81, 4.156, 3.845], [9.332, 11.571, 12.595], [8.902, 4.191, 5.987], [0.965, 12.604, 1.454], [1.684, 0.067, 12.595], [5.055, 7.891, 6.791], [0.114, 7.271, 14.705], [8.048, 8.33, 3.737], [2.985, 14.447, 5.343], [11.882, 8.595, 1.994], [5.8, 5.19, 10.433], [4.681, 1.391, 9.934], [6.784, 4.942, 1.89], [11.945, 7.365, 5.3], [9.52, 3.509, 9.793], [10.623, 7.141, 9.09], [12.066, 0.72, 12.263], [5.539, 9.435, 11.487], [13.955, 1.468, 14.774], [14.436, 0.15, 8.573], [5.122, 13.345, 9.048]]}}, "structure_relaxed_by_dft": {"cubic_cell_side_angstrom": 15.255, "positions_angstrom": {"As": [[11.085, 9.188, 10.587], [2.545, 5.614, 7.041], [11.84, 4.79, 4.485], [12.115, 12.113, 14.93], [3.173, 4.773, 1.263], [4.634, 10.757, 6.767], [0.725, 10.095, 0.865], [5.595, 2.145, 7.098]], "In": [[13.923, 15.144, 6.06], [0.957, 9.405, 7.163], [7.728, 9.488, 13.355], [9.324, 7.184, 5.851], [11.368, 12.428, 5.144], [12.651, 0.231, 1.816], [6.787, 12.613, 0.661], [12.625, 3.643, 0.192], [5.111, 12.361, 11.725], [14.704, 6.257, 9.302], [0.022, 3.271, 4.025], [3.72, 8.554, 13.644], [11.862, 3.262, 11.741], [2.957, 12.523, 3.791], [7.336, 2.215, 11.008], [5.431, 15.105, 3.969], [1.241, 11.852, 10.663], [6.831, 5.192, 14.217], [8.695, 5.958, 10.755], [2.687, 3.32, 9.892]], "Te": [[14.073, 3.421, 9.709], [1.99, 3.042, 7.133], [13.321, 12.533, 2.021], [8.895, 13.962, 2.124], [10.172, 11.221, 9.181], [2.621, 12.647, 13.03], [1.581, 13.358, 8.303], [6.797, 2.227, 4.487], [1.15, 8.423, 12.468], [2.618, 9.723, 9.402], [4.359, 5.779, 13.067], [2.383, 6.157, 9.697], [7.297, 13.556, 13.219], [14.989, 9.117, 3.132], [10.349, 11.459, 2.586], [14.353, 12.831, 13.719], [7.537, 8.058, 7.977], [7.249, 13.176, 5.018], [4.502, 14.039, 1.484], [2.252, 9.777, 4.669], [13.697, 12.159, 11.157], [8.999, 6.919, 13.399], [3.404, 2.151, 0.886], [13.733, 8.858, 10.332], [3.358, 9.629, 0.976], [6.865, 9.833, 0.712], [7.885, 0.896, 6.974], [13.79, 10.65, 7.7], [11.138, 15.011, 9.986], [14.228, 12.305, 5.402], [6.557, 4.713, 7.461], [5.878, 7.032, 3.955], [6.677, 11.221, 8.301], [0.89, 4.85, 15.226], [9.984, 2.868, 0.939], [10.021, 10.441, 6.557], [12.28, 9.464, 14.769], [9.55, 5.611, 1.939], [0.632, 3.057, 11.836], [10.767, 1.632, 3.467], [0.164, 6.691, 6.488], [10.338, 14.991, 15.153], [7.251, 2.414, 13.773], [5.595, 11.142, 4.243], [15.104, 0.524, 3.553], [12.612, 5.399, 13.292], [13.423, 3.499, 6.186], [3.955, 1.556, 13.443], [11.09, 15.097, 5.998], [8.336, 14.893, 9.772], [13.678, 5.083, 2.457], [2.74, 4.083, 3.8], [9.316, 11.734, 12.669], [9.131, 4.41, 6.247], [0.952, 12.76, 1.528], [1.679, 0.183, 12.442], [5.04, 8.128, 6.67], [0.007, 7.493, 14.819], [8.199, 8.45, 3.654], [3.1, 14.76, 5.455], [12.062, 8.654, 2.231], [5.975, 5.207, 10.349], [4.788, 1.446, 9.88], [6.85, 5.026, 1.808], [12.118, 7.344, 5.281], [9.694, 3.429, 9.939], [10.627, 7.14, 9.075], [12.297, 0.601, 12.466], [5.494, 9.541, 11.613], [14.192, 1.394, 14.985], [14.987, 0.064, 8.688], [5.227, 13.487, 9.152]]}}, "run_times": ["melt and quench on a learned NEP in LAMMPS, and an anneal on PET-MAD-S 1.6, 6 runs (100 atoms): 809 to 881 s each on 4 vCPUs (AMD EPYC).", "r²SCAN+rVV10 relaxation in VASP, 6 runs (100 atoms): 652 to 1,011 s each on 16 vCPUs (AMD EPYC).", "r²SCAN response to a field in VASP, with no result, 2 runs: 69 to 5,965 s each on 16 vCPUs (AMD EPYC).", "r²SCAN+rVV10 elastic constants in VASP, 6 runs (100 atoms): 813 to 1,135 s each on 16 vCPUs (AMD EPYC, Intel Xeon).", "HSE06 levels in VASP, 4 runs (100 atoms): 190 to 252 s each on 16 vCPUs (AMD EPYC, Intel Xeon).", "r²SCAN optical spectrum in VASP, 4 runs (100 atoms): 501 to 731 s each on 16 vCPUs (AMD EPYC, Intel Xeon).", "r²SCAN response to a field in VASP, 2 runs (100 atoms): 1,315 to 3,164 s each on 16 vCPUs (Intel Xeon).", "r²SCAN+rVV10 force constants in VASP, 2 runs (100 atoms): 789 to 974 s each on 16 vCPUs (Intel Xeon)."]}